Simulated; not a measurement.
{"formula": "NbSb3(PO4)6", "space_group": "R3", "property": "refractive index and optical absorption", "method": {"name": "r²SCAN by independent particles, moved to HSE06's gap, without excitons, local fields, phonons or spin–orbit coupling", "program": "dft", "known_error": "In our tests on 54 crystals with direct gaps over 1.2 eV, it missed the refractive index measured below the gap by 3% on average, while Abbe numbers were about a quarter too high, and absorption near the edge was often only half the measured."}, "notes": ["If p, d or f levels of Sb form a band edge, spin–orbit coupling mixes them, which can brighten a weak or forbidden transition, though not one that parity forbids.", "The onsets share the error of HSE06's gap. In our tests on 25 oxides of early transition metals to which it gave 2 to 4 eV, HSE06 missed the measured gap, mostly an edge of absorption, by 0.4 eV on average, and was usually too wide.", "The remaining notes are on the crystal's structure and ground state.", "The gap in r²SCAN is typically 20 to 30% too narrow, by our tests."], "caution": "The crystal's structure or ground state is in some doubt; see the notes after the results.", "structure": {"cell": {"a": 8.567, "c": 22.251}, "sites": [["Nb", "3a", 0, 0, -0.0034], ["Sb", "3a", 0, 0, 0.2117], ["Sb", "3a", 0, 0, 0.4958], ["Sb", "3a", 0, 0, 0.7151], ["P", "9b", -0.0296, 0.2532, 0.1082], ["P", "9b", 0.0528, 0.6769, 0.2747], ["O", "9b", -0.0568, 0.145, 0.0501], ["O", "9b", 0.0824, 0.8686, 0.2633], ["O", "9b", 0.0029, 0.1783, 0.7707], ["O", "9b", 0.0657, 0.8452, 0.5583], ["O", "9b", 0.2131, 0.4462, 0.8292], ["O", "9b", 0.1583, 0.7006, 0.3339], ["O", "9b", 0.1204, 0.6361, 0.6188], ["O", "9b", 0.1628, 0.3944, 0.1154]], "relaxed_in": "r²SCAN", "starting_structure": "a calculated one from the Materials Project"}, "values": {"refractive_index_at_long_wavelengths": 1.77, "electronic_permittivity": 3.13, "refractive_index_at_589_nm": 1.82, "refractive_index_at_589_nm_by_polarisation": {"across c": 1.83, "along c": 1.81}, "birefringence_at_long_wavelengths": 0.016, "birefringence_at_589_nm": 0.016, "abbe_number": null, "onset_of_direct_absorption_at_1_per_μm_eV": 3.02, "onset_above_band_gap_eV": 0.41, "onset_of_direct_absorption_at_10_per_μm_eV": 3.18, "direct_absorption_at_589_nm_per_μm": 0, "efficiency_of_an_ideal_solar_cell_0.5_μm_thick_by_direct_absorption_percent": 3.6}, "ground_state": {"method": "r²SCAN", "program": "dft", "energy_above_hull_meV_per_atom": 2, "magnetic_order": "none"}, "notes_on_the_results": {"notes": ["Every transition is moved up by 0.81 eV, which makes the least direct gap 2.68 eV, as in HSE06. The band gap in HSE06 is 2.62 eV, and without phonons nothing is absorbed between the two.", "The transition across r²SCAN's least direct gap, at Γ, is forbidden or nearly so: its Kane energy 2|p|²/m is under 0.01 eV. No transition at that point up to 3.0 eV higher has a mean Kane energy of 1 eV.", "Direct absorption that is under 1 per μm, but can still matter in a thick piece, begins at the least direct gap of 2.68 eV.", "The polarisations' onsets lie close together: their spread, from where one reaches 1 per μm to where all do, is 0.03 eV.", "Up to 10 eV, the mean ε₂, smoothed by 0.1 eV, has peaks of 2.0 at 3.2 eV, 2.1 at 5.8 eV, 4.0 at 6.4 eV and 1.2 at 8.2 eV.", "The mean index rises by 0.0608 from 656 to 486 nm, for an Abbe number of 13.6, which doesn't count, since the crystal absorbs at or near those wavelengths.", "Sunlight (AM1.5G) offers 4.8 mA/cm² above the band gap of 2.62 eV, of which a film 500 nm thick on a mirror, with no reflection at its front, absorbs 1.7 by direct transitions. With only the radiative loss of a perfect absorber with that gap, a film's efficiency would be 3.6%.", "The remaining notes are on the crystal's structure and ground state.", "The crystal's relaxation moved far from the starting structure."]}, "run_times": {"this_property": ["HSE06 single point with band energies (34 atoms, 25 k-points, bands at 4 k-points): 83 s on 16 vCPUs (AMD EPYC).", "r²SCAN single point with independent-particle optics (34 atoms, 50 k-points, 222 bands, k·p interpolation between the k-points): 31 s on 16 vCPUs (AMD EPYC).", "r²SCAN single point with independent-particle optics (34 atoms, 50 k-points, 1 k-point for the optics, 53 empty bands): 22 s on 16 vCPUs (AMD EPYC).", "Together these used 36 vCPU-minutes."]}}